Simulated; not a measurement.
{"formula": "KSnVSe4", "space_group": "Pm", "property": "electric field gradients and quadrupole couplings", "method": {"name": "r²SCAN+rVV10", "program": "dft", "known_error": "In our tests on 74 crystals, none a known magnet or with a U, 83 quadrupole couplings lay typically 10% from the measured ones, but small ones can be far off, and in four salts with nearly degenerate d orbitals Fe's Mössbauer splittings were mostly 1.6 to 3 times too large."}, "notes": ["The gradients are for atoms at rest. Vzz is the tensor's principal value of largest size. A coupling is the size of eQVzz/h, for the isotope's tabulated quadrupole moment Q (Stone, IAEA, INDC(NDS)-0833, 2021). A site's number counts its element's sites in the structure's order.", "Spin–orbit coupling is left out, which can move the gradients at and beside Sn. In our tests it moved some heavy elements' by next to nothing, and Bi's in Bi₂Se₃ by over half.", "The gradients are those of the magnetic state, whose order, uneven filling of the orbitals or slight distortion can give a site a gradient or an asymmetry that the structure's symmetry forbids. Where it makes a site's atoms differ, the largest is given. An NQR line leaves out the hyperfine field of that order, which would split it.", "The remaining notes are on the crystal's structure and ground state.", "Without a U, the gap in r²SCAN+rVV10 of a compound with moments on an open d shell can be several times too narrow.", "r²SCAN+rVV10 can choose the wrong magnetic order, or give one to a crystal that really has none."], "structure": {"cell": {"a": 6.624, "b": 3.772, "c": 8.145, "beta": 106.6}, "sites": [["K", "1a", 0, 0, 0], ["Sn", "1b", 0.3414, 0.5, 0.4947], ["V", "1a", 0.8431, 0, 0.4924], ["Se", "1a", 0.2295, 0, 0.6878], ["Se", "1a", 0.4566, 0, 0.3013], ["Se", "1b", 0.7525, 0.5, 0.6766], ["Se", "1b", 0.9315, 0.5, 0.3072]], "relaxed_in": "r²SCAN+rVV10", "starting_structure": "a calculated one, made by putting other elements into a structure from the Materials Project or the Crystallography Open Database and relaxing it with the learned potential PET-OMat"}, "values": {"sites": {"K": {"Vzz_1e21_V_per_m2": -2.02, "asymmetry": 0.67, "isotope": "39K", "quadrupole_coupling_size_MHz": 2.94, "highest_NQR_line_MHz": 1.57}, "Sn": {"Vzz_1e21_V_per_m2": 2.16, "asymmetry": 0.2}, "V": {"Vzz_1e21_V_per_m2": -9.38, "asymmetry": 0.19, "Vzz_axis": "towards a neighbouring Se", "isotope": "51V", "quadrupole_coupling_size_MHz": 11.8, "highest_NQR_line_MHz": 2.52}, "Se1": {"Vzz_1e21_V_per_m2": -14.2, "asymmetry": 0.36}, "Se2": {"Vzz_1e21_V_per_m2": -14.7, "asymmetry": 0.19}, "Se3": {"Vzz_1e21_V_per_m2": 8.1, "asymmetry": 0.7}, "Se4": {"Vzz_1e21_V_per_m2": 8.49, "asymmetry": 0.62}}}, "ground_state": {"method": "r²SCAN+rVV10", "program": "dft", "energy_above_hull_meV_per_atom": 17, "magnetic_order": "antiferromagnetic"}, "notes_on_the_results": {"notes": ["By Löwdin's projections, V's d orbitals hold 3.59 electrons, and dxy + dx²−y² − (dxz + dyz)/2 − dz² is −0.63, with z along the axis of Vzz. These counts move charge from anions to cations, so they compare only between sites with like neighbours, and to about 0.03 electron. A positive imbalance makes Vzz more positive, but uneven p orbitals, which aren't counted, often outweigh it."]}, "run_times": {"this_property": ["r²SCAN+rVV10 single point with electric field gradients (14 atoms, 100 k-points, spin-polarised): 47 s on 16 vCPUs (Intel Xeon).", "r²SCAN+rVV10 single point (14 atoms, 100 k-points, spin-polarised): 99 s on 16 vCPUs (Intel Xeon).", "Together these used 39 vCPU-minutes."]}}